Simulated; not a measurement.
{"material": "amorphous Al₂Si₂O₇ on Si", "family": "amorphous insulators on silicon, germanium and other cubic channels", "design": {"channel": "Si", "host": "Si", "guest": "Al", "share": 0.5, "nitrogen": 0}, "what": "one periodic stack of amorphous Al₂Si₂O₇ and Si(001), with two interfaces", "formula": "Al24O100Si112", "method": "A stack is periodic, with two abrupt interfaces on Si(001), and has no native oxide, interlayer, hydrogen or fixed charge. The insulator has just enough extra anions to take the electrons of the faces' cut bonds. The insulator was melted and quenched between the faces by the learned potential PET-MAD, with every mass set to 25 u, under restraints that keep the channel whole, its back bonds free of anions, the anions apart and the film unpolarised. Then r²SCAN relaxed it for up to about eight steps at one k-point, with the channel's inner planes held, and lined up the two sides by the potentials at their atoms. The insulator's edges are medians over 6 cells of the glass alone, which PET-MAD quenched and r²SCAN relaxed. They are from PBE0 with 1/ε∞ of exact exchange, in one snapshot of PET-MAD's zero-point and 300 K vibrations. The channel's edges are HSE06's at r²SCAN's lattice, with the valence edge raised as spin–orbit coupling raises r²SCAN's. The code is our DFT code, but for the channel's lattice and spin–orbit shift and the glass's ε∞, which are VASP's.", "check_against_measurements": {"summary": "This method failed its check, against internal photoemission from one group on 12 channels and photoemission from seven groups on silicon. Between channels, a change in the insulator's conduction edge over the channel's valence edge was 0.68 eV off (root mean square), where 0.5 was allowed and predicting no change gives 0.70. A change of insulator was 0.69 eV off for electrons, against 0.64, and 0.87 for holes, against 0.92. Without silica, both were about twice as far off as predicting no change. Against internal photoemission, the conduction edges of insulators other than silica lay 0.5 eV too low on silicon, on average, and 0.5 eV too high on germanium. Barriers for holes were 0.7 eV too high on average, and Al₂O₃'s and HfO₂'s on silicon 0.9 to 2.3 eV too high. Nine of the alloy channels weren't compared, SiGe among them. The channel's gap, which the barrier for electrons subtracts, is unchecked, as are the density, the permittivity and the bonds.", "properties": {}}, "caveats": ["The potential feels no long-range field, and it sets where the ions near the interface end up, and so the interface's dipole. Melting eight pairs again in r²SCAN moved their mean barriers by up to 0.7 eV, and the standard errors leave that out.", "A stack has a gap if r²SCAN gives it over 0.3 eV at its one k-point. The others are averaged in, and the mean is unsound if they are the majority.", "By our own rule, a cell is partly crystallised if its cations' strongest Bragg peak is over half a perfect crystal's. Glassy ones have 0.15 to 0.4 of it, and some lie between.", "The hybrid's gaps of these glasses can miss those of real films by about 2 eV either way. Silica's is 9.9 eV against a measured 8.9 (Afanas'ev and Stesmans, 2000)."], "against_photoemission": "This very pair wasn't compared. In the check's Al₂O₃ on Si, the insulator's conduction edge over the channel's valence edge is 1.37 eV below the median of 4 series of measurements (whose values span 0.6 eV), and the barrier for holes is 1.87 eV above the median of 6 series of measurements (whose values span 1.0 eV). In the check's Al₂Hf₂O₇ on Si, the insulator's conduction edge over the channel's valence edge is 0.76 eV below one group's measured value, and the barrier for holes is 1.77 eV above one group's measured value. In the check's AlLaO₃ on Si, the insulator's conduction edge over the channel's valence edge is within 0.1 eV of one group's measured value, and the barrier for holes is 0.36 eV above what follows from that group's gap of the insulator. In the check's Si₀.₆Hf₀.₄O₂ on Si, the insulator's conduction edge over the channel's valence edge is 0.28 eV above one group's measured value, and the barrier for holes is 1.22 eV above one group's measured value. In the check's SiO₂ on Si, the insulator's conduction edge over the channel's valence edge is 0.11 eV below the median of 3 series of measurements (whose values span 0.2 eV), and the barrier for holes is 1.13 eV above the median of 5 series of measurements (whose values span 0.5 eV). This design may miss by another amount.", "this_stack": {"electron_barrier_ev": 2.519, "hole_barrier_ev": 4.918, "r2scan_gap_at_one_k_point_ev": 0.907}, "mean_of_all_stacks": {"electron_barrier_ev": 2.239, "hole_barrier_ev": 5.199, "percent_with_a_gap": 80.0}, "partly_crystallised": false, "strongest_bragg_peak_of_the_cations": 0.177, "mean_atom_of_the_channel_faces": {"bonds_to_insulator_anions": 2.0, "bonds_to_insulator_cations": 0.0, "bonds_along_the_face": 0.0, "share_with_under_four_bonds": 0.0}, "largest_force_left_ev_angstrom": 0.018, "quench_ps": 13.8, "structure_from_learned_potential": {"lattice_angstrom": [[10.88, 0.0, 0.0], [0.0, 10.88, 0.0], [0.0, 0.0, 32.162]], "sites_fractional": [["Si", 0.9974, 0.9599, 0.427], ["Si", 0.2345, 0.2727, 0.4237], ["Si", 0.9726, 0.5058, 0.4228], ["Si", 0.2855, 0.7859, 0.4288], ["Si", 0.4897, 0.9965, 0.4233], ["Si", 0.7846, 0.2834, 0.4278], ["Si", 0.5258, 0.5181, 0.4269], ["Si", 0.7071, 0.744, 0.4167], ["Si", 0.1186, 0.3959, 0.3803], ["Si", 0.3669, 0.1362, 0.3845], ["Si", 0.1391, 0.8749, 0.3813], ["Si", 0.3754, 0.6251, 0.3865], ["Si", 0.6319, 0.3751, 0.3836], ["Si", 0.8815, 0.1205, 0.3876], ["Si", 0.6141, 0.889, 0.3745], ["Si", 0.8636, 0.6368, 0.3791], ["Si", 0.0016, 0.2493, 0.341], ["Si", 0.2548, 0.0054, 0.3389], ["Si", 0.0043, 0.7528, 0.3394], ["Si", 0.2531, 0.5083, 0.3393], ["Si", 0.5011, 0.2523, 0.341], ["Si", 0.7566, 0.008, 0.3389], ["Si", 0.4935, 0.7477, 0.3382], ["Si", 0.7484, 0.5007, 0.338], ["Si", 0.125, 0.125, 0.296], ["Si", 0.375, 0.375, 0.296], ["Si", 0.125, 0.625, 0.296], ["Si", 0.375, 0.875, 0.296], ["Si", 0.625, 0.125, 0.296], ["Si", 0.875, 0.375, 0.296], ["Si", 0.625, 0.625, 0.296], ["Si", 0.875, 0.875, 0.296], ["Si", 0.0, 0.0, 0.2537], ["Si", 0.25, 0.25, 0.2537], ["Si", 0.0, 0.5, 0.2537], ["Si", 0.25, 0.75, 0.2537], ["Si", 0.5, 0.0, 0.2537], ["Si", 0.75, 0.25, 0.2537], ["Si", 0.5, 0.5, 0.2537], ["Si", 0.75, 0.75, 0.2537], ["Si", 0.125, 0.375, 0.2114], ["Si", 0.375, 0.125, 0.2114], ["Si", 0.125, 0.875, 0.2114], ["Si", 0.375, 0.625, 0.2114], ["Si", 0.625, 0.375, 0.2114], ["Si", 0.875, 0.125, 0.2114], ["Si", 0.625, 0.875, 0.2114], ["Si", 0.875, 0.625, 0.2114], ["Si", 0.0, 0.25, 0.1691], ["Si", 0.25, 0.0, 0.1691], ["Si", 0.0, 0.75, 0.1691], ["Si", 0.25, 0.5, 0.1691], ["Si", 0.5, 0.25, 0.1691], ["Si", 0.75, 0.0, 0.1691], ["Si", 0.5, 0.75, 0.1691], ["Si", 0.75, 0.5, 0.1691], ["Si", 0.125, 0.125, 0.1269], ["Si", 0.375, 0.375, 0.1269], ["Si", 0.125, 0.625, 0.1269], ["Si", 0.375, 0.875, 0.1269], ["Si", 0.625, 0.125, 0.1269], ["Si", 0.875, 0.375, 0.1269], ["Si", 0.625, 0.625, 0.1269], ["Si", 0.875, 0.875, 0.1269], ["Si", 0.004, 0.9935, 0.0846], ["Si", 0.2598, 0.2417, 0.0883], ["Si", 0.0095, 0.4979, 0.0868], ["Si", 0.2487, 0.7519, 0.0826], ["Si", 0.5011, 0.9932, 0.0815], ["Si", 0.7493, 0.2483, 0.0865], ["Si", 0.5089, 0.4956, 0.0847], ["Si", 0.7517, 0.7426, 0.0835], ["Si", 0.1376, 0.3663, 0.0491], ["Si", 0.3764, 0.1294, 0.0411], ["Si", 0.1286, 0.8783, 0.0372], ["Si", 0.3769, 0.6166, 0.045], ["Si", 0.6453, 0.3787, 0.0416], ["Si", 0.8649, 0.1143, 0.0468], ["Si", 0.617, 0.8518, 0.0386], ["Si", 0.8918, 0.6204, 0.0438], ["Si", 0.0006, 0.2437, 0.0141], ["Si", 0.2141, 0.0493, 0.9998], ["Si", 0.9762, 0.7698, 0.9984], ["Si", 0.2787, 0.4668, 0.0062], ["Si", 0.5004, 0.2703, 0.0035], ["Si", 0.7599, 0.9713, 0.0036], ["Si", 0.4844, 0.7209, 0.9938], ["Si", 0.8175, 0.4631, 0.0017], ["O", 0.9253, 0.5669, 0.5692], ["Si", 0.2619, 0.0592, 0.5576], ["Al", 0.4363, 0.0309, 0.6827], ["O", 0.6213, 0.649, 0.8077], ["Al", 0.006, 0.1867, 0.5792], ["O", 0.5508, 0.7912, 0.5288], ["O", 0.2387, 0.2876, 0.9337], ["O", 0.2258, 0.5649, 0.7004], ["Si", 0.9503, 0.308, 0.7442], ["O", 0.3233, 0.4186, 0.5336], ["O", 0.9057, 0.331, 0.8696], ["O", 0.6005, 0.0986, 0.6704], ["O", 0.2706, 0.7658, 0.7506], ["O", 0.4215, 0.8968, 0.8918], ["Al", 0.6849, 0.2921, 0.784], ["O", 0.1864, 0.5052, 0.6073], ["O", 0.0571, 0.1395, 0.9012], ["O", 0.4952, 0.2606, 0.5138], ["Si", 0.434, 0.0613, 0.7762], ["O", 0.8828, 0.3941, 0.4402], ["O", 0.7323, 0.9964, 0.5167], ["O", 0.6893, 0.673, 0.8866], ["Si", 0.0952, 0.1413, 0.4913], ["O", 0.3517, 0.4794, 0.903], ["O", 0.2205, 0.5538, 0.7827], ["O", 0.8768, 0.1074, 0.5993], ["O", 0.6931, 0.8765, 0.8429], ["O", 0.2948, 0.0135, 0.7657], ["Al", 0.6794, 0.5849, 0.9284], ["O", 0.7115, 0.9677, 0.6135], ["Al", 0.5722, 0.2708, 0.6572], ["O", 0.0708, 0.3903, 0.7482], ["O", 0.744, 0.2762, 0.6497], ["O", 0.8701, 0.8753, 0.9949], ["O", 0.1662, 0.1341, 0.5952], ["O", 0.0994, 0.4526, 0.8948], ["O", 0.6233, 0.4331, 0.9127], ["Si", 0.409, 0.3751, 0.496], ["Si", 0.6959, 0.7284, 0.8403], ["Si", 0.1915, 0.7902, 0.5243], ["O", 0.5042, 0.306, 0.6118], ["O", 0.1703, 0.8454, 0.9182], ["Al", 0.3013, 0.5456, 0.567], ["O", 0.6949, 0.6304, 0.7239], ["Si", 0.7608, 0.7561, 0.7105], ["Al", 0.8508, 0.9086, 0.8448], ["O", 0.8505, 0.7274, 0.8305], ["Si", 0.9865, 0.6654, 0.829], ["O", 0.9779, 0.1584, 0.7572], ["O", 0.2459, 0.7758, 0.4772], ["O", 0.2282, 0.9153, 0.5511], ["O", 0.6486, 0.162, 0.5583], ["O", 0.052, 0.7381, 0.7914], ["Al", 0.7621, 0.1034, 0.6437], ["O", 0.8302, 0.3509, 0.7675], ["Si", 0.4531, 0.3302, 0.7488], ["Si", 0.5586, 0.6861, 0.5649], ["O", 0.59, 0.7611, 0.6086], ["O", 0.414, 0.392, 0.9842], ["O", 0.6237, 0.6288, 0.4323], ["O", 0.3865, 0.8097, 0.9725], ["O", 0.5484, 0.0255, 0.4711], ["O", 0.6931, 0.876, 0.7285], ["Si", 0.6458, 0.1254, 0.931], ["Al", 0.7291, 0.339, 0.8814], ["O", 0.9959, 0.7247, 0.9512], ["O", 0.348, 0.1335, 0.6557], ["Si", 0.2089, 0.1721, 0.6476], ["Al", 0.9813, 0.1056, 0.702], ["O", 0.0975, 0.1447, 0.9931], ["O", 0.9099, 0.9295, 0.7881], ["O", 0.9375, 0.8889, 0.8902], ["O", 0.7958, 0.537, 0.9593], ["Si", 0.2903, 0.6199, 0.7418], ["O", 0.9034, 0.759, 0.7278], ["O", 0.044, 0.7916, 0.5166], ["O", 0.8314, 0.0527, 0.6909], ["O", 0.5635, 0.2128, 0.962], ["O", 0.7035, 0.0183, 0.9594], ["O", 0.8421, 0.6829, 0.5032], ["O", 0.2063, 0.5089, 0.9648], ["Si", 0.4442, 0.0253, 0.8688], ["Si", 0.2224, 0.4283, 0.9211], ["Si", 0.8195, 0.6542, 0.5519], ["O", 0.025, 0.5988, 0.4597], ["Si", 0.0285, 0.41, 0.8535], ["O", 0.4775, 0.0073, 0.8199], ["O", 0.9698, 0.5191, 0.8259], ["Al", 0.2126, 0.1452, 0.9106], ["O", 0.9739, 0.3297, 0.6009], ["O", 0.7253, 0.2319, 0.4698], ["O", 0.3252, 0.1121, 0.8741], ["Si", 0.2488, 0.9027, 0.7335], ["O", 0.0557, 0.6885, 0.8722], ["O", 0.227, 0.1275, 0.5147], ["O", 0.0936, 0.9167, 0.7343], ["O", 0.7216, 0.1315, 0.7648], ["O", 0.7775, 0.7719, 0.6605], ["Al", 0.6299, 0.8878, 0.4958], ["O", 0.6706, 0.2977, 0.8362], ["O", 0.8603, 0.0807, 0.8424], ["O", 0.8189, 0.7836, 0.5792], ["O", 0.4737, 0.207, 0.7779], ["O", 0.7663, 0.2051, 0.9137], ["Si", 0.7241, 0.8159, 0.6168], ["O", 0.1334, 0.3486, 0.8231], ["Al", 0.4978, 0.2169, 0.5687], ["O", 0.564, 0.0875, 0.8927], ["O", 0.1063, 0.0898, 0.6712], ["O", 0.0517, 0.0142, 0.4705], ["Al", 0.6307, 0.1472, 0.501], ["O", 0.5396, 0.6105, 0.9593], ["Si", 0.9666, 0.7254, 0.4801], ["O", 0.6819, 0.6004, 0.5567], ["O", 0.4338, 0.5894, 0.7437], ["O", 0.9454, 0.8252, 0.4431], ["Al", 0.7581, 0.0448, 0.5661], ["O", 0.9925, 0.4868, 0.6545], ["O", 0.5742, 0.4098, 0.767], ["Al", 0.0259, 0.4895, 0.5986], ["O", 0.7141, 0.8313, 0.4561], ["O", 0.5085, 0.0224, 0.7339], ["Al", 0.9145, 0.1677, 0.8845], ["O", 0.1897, 0.3124, 0.6598], ["O", 0.2689, 0.035, 0.9523], ["Al", 0.585, 0.5826, 0.7598], ["Al", 0.6757, 0.032, 0.7214], ["O", 0.4901, 0.3111, 0.7014], ["O", 0.9421, 0.2723, 0.6948], ["O", 0.9126, 0.3478, 0.9906], ["Al", 0.8952, 0.352, 0.6496], ["O", 0.4965, 0.4805, 0.4754], ["O", 0.3339, 0.3305, 0.4554], ["Si", 0.9906, 0.8325, 0.7586], ["Si", 0.1864, 0.4108, 0.7795], ["Al", 0.8623, 0.0853, 0.7879], ["O", 0.9988, 0.1827, 0.5263], ["O", 0.3975, 0.0903, 0.5715], ["Al", 0.3162, 0.8835, 0.9307], ["O", 0.3975, 0.8836, 0.434], ["O", 0.324, 0.9184, 0.6911], ["O", 0.3087, 0.3497, 0.7596], ["O", 0.1171, 0.2325, 0.4528], ["Si", 0.0387, 0.7933, 0.9076], ["Al", 0.4749, 0.4655, 0.9348], ["O", 0.2217, 0.6715, 0.5498], ["O", 0.4467, 0.6, 0.5759], ["Al", 0.1638, 0.47, 0.6629]]}, "structure_after_r2scan": {"lattice_angstrom": [[10.88, 0.0, 0.0], [0.0, 10.88, 0.0], [0.0, 0.0, 32.162]], "sites_fractional": [["Si", 0.9943, 0.9513, 0.4249], ["Si", 0.2283, 0.2674, 0.4218], ["Si", 0.9656, 0.4999, 0.4213], ["Si", 0.2794, 0.7811, 0.4251], ["Si", 0.4841, 0.9905, 0.4215], ["Si", 0.779, 0.2747, 0.4251], ["Si", 0.5234, 0.5131, 0.4241], ["Si", 0.7026, 0.7407, 0.4137], ["Si", 0.1146, 0.3937, 0.3795], ["Si", 0.3626, 0.1331, 0.384], ["Si", 0.1354, 0.8714, 0.3789], ["Si", 0.3716, 0.6201, 0.3855], ["Si", 0.6291, 0.3702, 0.3818], ["Si", 0.8791, 0.1136, 0.3871], ["Si", 0.6109, 0.8871, 0.3728], ["Si", 0.8604, 0.634, 0.3783], ["Si", 0.9988, 0.2457, 0.3406], ["Si", 0.253, 0.003, 0.3379], ["Si", 0.0007, 0.749, 0.3382], ["Si", 0.2504, 0.5048, 0.3384], ["Si", 0.4979, 0.2489, 0.3401], ["Si", 0.7542, 0.0056, 0.338], ["Si", 0.49, 0.7449, 0.3375], ["Si", 0.7464, 0.498, 0.3372], ["Si", 0.125, 0.125, 0.296], ["Si", 0.375, 0.375, 0.296], ["Si", 0.125, 0.625, 0.296], ["Si", 0.375, 0.875, 0.296], ["Si", 0.625, 0.125, 0.296], ["Si", 0.875, 0.375, 0.296], ["Si", 0.625, 0.625, 0.296], ["Si", 0.875, 0.875, 0.296], ["Si", 0.0, 0.0, 0.2537], ["Si", 0.25, 0.25, 0.2537], ["Si", 0.0, 0.5, 0.2537], ["Si", 0.25, 0.75, 0.2537], ["Si", 0.5, 0.0, 0.2537], ["Si", 0.75, 0.25, 0.2537], ["Si", 0.5, 0.5, 0.2537], ["Si", 0.75, 0.75, 0.2537], ["Si", 0.125, 0.375, 0.2114], ["Si", 0.375, 0.125, 0.2114], ["Si", 0.125, 0.875, 0.2114], ["Si", 0.375, 0.625, 0.2114], ["Si", 0.625, 0.375, 0.2114], ["Si", 0.875, 0.125, 0.2114], ["Si", 0.625, 0.875, 0.2114], ["Si", 0.875, 0.625, 0.2114], ["Si", 0.0, 0.25, 0.1691], ["Si", 0.25, 0.0, 0.1691], ["Si", 0.0, 0.75, 0.1691], ["Si", 0.25, 0.5, 0.1691], ["Si", 0.5, 0.25, 0.1691], ["Si", 0.75, 0.0, 0.1691], ["Si", 0.5, 0.75, 0.1691], ["Si", 0.75, 0.5, 0.1691], ["Si", 0.125, 0.125, 0.1269], ["Si", 0.375, 0.375, 0.1269], ["Si", 0.125, 0.625, 0.1269], ["Si", 0.375, 0.875, 0.1269], ["Si", 0.625, 0.125, 0.1269], ["Si", 0.875, 0.375, 0.1269], ["Si", 0.625, 0.625, 0.1269], ["Si", 0.875, 0.875, 0.1269], ["Si", 0.0011, 0.9964, 0.0845], ["Si", 0.2575, 0.2445, 0.0875], ["Si", 0.0077, 0.501, 0.0859], ["Si", 0.2475, 0.7532, 0.0825], ["Si", 0.4996, 0.9942, 0.0809], ["Si", 0.7487, 0.2489, 0.0857], ["Si", 0.508, 0.496, 0.0841], ["Si", 0.7497, 0.7444, 0.0824], ["Si", 0.1347, 0.3686, 0.0477], ["Si", 0.3742, 0.131, 0.0398], ["Si", 0.126, 0.8825, 0.0371], ["Si", 0.3741, 0.617, 0.0442], ["Si", 0.6454, 0.3807, 0.04], ["Si", 0.8636, 0.1156, 0.0453], ["Si", 0.6144, 0.8548, 0.0365], ["Si", 0.8914, 0.6247, 0.0418], ["Si", 0.9988, 0.2458, 0.012], ["Si", 0.2096, 0.0525, 0.9988], ["Si", 0.9753, 0.7784, 0.9969], ["Si", 0.2748, 0.4697, 0.0042], ["Si", 0.4982, 0.2732, 0.0024], ["Si", 0.7579, 0.9743, 0.0011], ["Si", 0.4791, 0.7217, 0.9928], ["Si", 0.8188, 0.4659, 0.9994], ["O", 0.9195, 0.5572, 0.5653], ["Si", 0.2585, 0.0527, 0.5548], ["Al", 0.4305, 0.0319, 0.6822], ["O", 0.6071, 0.6547, 0.8077], ["Al", 0.0012, 0.1752, 0.5767], ["O", 0.5468, 0.7807, 0.5266], ["O", 0.2358, 0.2875, 0.9309], ["O", 0.2227, 0.5632, 0.6946], ["Si", 0.9454, 0.3051, 0.7381], ["O", 0.3198, 0.4135, 0.5312], ["O", 0.9079, 0.3361, 0.8669], ["O", 0.5977, 0.0905, 0.67], ["O", 0.2389, 0.7667, 0.7435], ["O", 0.4302, 0.9023, 0.8931], ["Al", 0.6851, 0.3082, 0.7794], ["O", 0.1782, 0.5003, 0.6035], ["O", 0.0552, 0.1394, 0.8974], ["O", 0.4906, 0.2541, 0.5116], ["Si", 0.4204, 0.0611, 0.7762], ["O", 0.8762, 0.3867, 0.4371], ["O", 0.7276, 0.9875, 0.5158], ["O", 0.6883, 0.6766, 0.8857], ["Si", 0.0913, 0.132, 0.4889], ["O", 0.3562, 0.4766, 0.9005], ["O", 0.2062, 0.5565, 0.777], ["O", 0.8732, 0.097, 0.598], ["O", 0.6863, 0.88, 0.8419], ["O", 0.2817, 0.0109, 0.7648], ["Al", 0.678, 0.589, 0.9277], ["O", 0.7059, 0.9613, 0.6125], ["Al", 0.5721, 0.2614, 0.6556], ["O", 0.0657, 0.3885, 0.7412], ["O", 0.7421, 0.2641, 0.6473], ["O", 0.8657, 0.8785, 0.9882], ["O", 0.1623, 0.1255, 0.5923], ["O", 0.1085, 0.455, 0.8889], ["O", 0.6228, 0.439, 0.9101], ["Si", 0.4053, 0.3687, 0.4938], ["Si", 0.688, 0.7317, 0.8395], ["Si", 0.1847, 0.7844, 0.5208], ["O", 0.5032, 0.2982, 0.6104], ["O", 0.1756, 0.8511, 0.9066], ["Al", 0.2951, 0.5398, 0.5644], ["O", 0.683, 0.6322, 0.7248], ["Si", 0.749, 0.7573, 0.7114], ["Al", 0.8423, 0.9157, 0.8444], ["O", 0.8394, 0.7268, 0.8264], ["Si", 0.9768, 0.6689, 0.8274], ["O", 0.9692, 0.1613, 0.7566], ["O", 0.2325, 0.7719, 0.4728], ["O", 0.223, 0.9097, 0.5472], ["O", 0.6439, 0.1557, 0.556], ["O", 0.0432, 0.7506, 0.7915], ["Al", 0.7628, 0.0919, 0.6442], ["O", 0.8226, 0.3604, 0.7565], ["Si", 0.4446, 0.3258, 0.7468], ["Si", 0.5522, 0.6791, 0.5639], ["O", 0.5823, 0.7567, 0.607], ["O", 0.4109, 0.3948, 0.9829], ["O", 0.6215, 0.6234, 0.4293], ["O", 0.3775, 0.8025, 0.9697], ["O", 0.5432, 0.0177, 0.4693], ["O", 0.6803, 0.8773, 0.7286], ["Si", 0.6424, 0.1342, 0.929], ["Al", 0.7288, 0.348, 0.8792], ["O", 0.0105, 0.7365, 0.9501], ["O", 0.3459, 0.1294, 0.6519], ["Si", 0.2054, 0.1659, 0.6447], ["Al", 0.9854, 0.0851, 0.7035], ["O", 0.0941, 0.1475, 0.9891], ["O", 0.8942, 0.937, 0.7868], ["O", 0.9353, 0.8909, 0.8873], ["O", 0.7983, 0.5393, 0.9565], ["Si", 0.2768, 0.6233, 0.737], ["O", 0.893, 0.7624, 0.7275], ["O", 0.0364, 0.7841, 0.5154], ["O", 0.8303, 0.0429, 0.6916], ["O", 0.5566, 0.2223, 0.9583], ["O", 0.7002, 0.0268, 0.9572], ["O", 0.8308, 0.6825, 0.5025], ["O", 0.2068, 0.5102, 0.9615], ["Si", 0.4442, 0.0287, 0.8684], ["Si", 0.2254, 0.4285, 0.9183], ["Si", 0.812, 0.6471, 0.551], ["O", 0.013, 0.5892, 0.4599], ["Si", 0.0297, 0.4135, 0.8495], ["O", 0.4689, 0.0053, 0.8188], ["O", 0.9693, 0.5222, 0.8215], ["Al", 0.2087, 0.1437, 0.9095], ["O", 0.9686, 0.3198, 0.5968], ["O", 0.7175, 0.2229, 0.4667], ["O", 0.3222, 0.1111, 0.873], ["Si", 0.233, 0.908, 0.7307], ["O", 0.0417, 0.686, 0.8713], ["O", 0.2237, 0.1226, 0.512], ["O", 0.0734, 0.9314, 0.7319], ["O", 0.7123, 0.1415, 0.7631], ["O", 0.7646, 0.7686, 0.6611], ["Al", 0.6265, 0.8794, 0.4944], ["O", 0.6815, 0.3161, 0.8314], ["O", 0.8522, 0.0869, 0.8418], ["O", 0.8133, 0.773, 0.58], ["O", 0.4494, 0.2079, 0.7783], ["O", 0.7632, 0.2138, 0.911], ["Si", 0.7162, 0.8097, 0.6165], ["O", 0.1269, 0.3486, 0.8169], ["Al", 0.4941, 0.2116, 0.5668], ["O", 0.5652, 0.099, 0.8888], ["O", 0.1051, 0.0839, 0.6691], ["O", 0.0533, 0.0035, 0.468], ["Al", 0.6254, 0.1394, 0.4991], ["O", 0.5382, 0.6128, 0.958], ["Si", 0.9574, 0.7186, 0.4792], ["O", 0.6751, 0.592, 0.5564], ["O", 0.4219, 0.6078, 0.7416], ["O", 0.9418, 0.8163, 0.4409], ["Al", 0.7519, 0.039, 0.5651], ["O", 0.986, 0.4759, 0.6509], ["O", 0.56, 0.4137, 0.7647], ["Al", 0.0187, 0.4796, 0.5953], ["O", 0.7081, 0.8278, 0.4534], ["O", 0.4977, 0.0266, 0.7338], ["Al", 0.9121, 0.1743, 0.8834], ["O", 0.1866, 0.3074, 0.6548], ["O", 0.2618, 0.0319, 0.9509], ["Al", 0.5692, 0.589, 0.76], ["Al", 0.6665, 0.0335, 0.722], ["O", 0.4926, 0.2976, 0.7009], ["O", 0.9441, 0.2567, 0.6902], ["O", 0.9115, 0.3491, 0.9873], ["Al", 0.8931, 0.3382, 0.6463], ["O", 0.4926, 0.4729, 0.4723], ["O", 0.3275, 0.3236, 0.4538], ["Si", 0.9761, 0.8395, 0.7586], ["Si", 0.1776, 0.4124, 0.7737], ["Al", 0.8511, 0.0943, 0.7877], ["O", 0.9931, 0.1693, 0.5238], ["O", 0.3944, 0.084, 0.5681], ["Al", 0.3141, 0.8839, 0.9285], ["O", 0.3936, 0.8759, 0.4316], ["O", 0.3141, 0.9234, 0.6898], ["O", 0.3009, 0.3586, 0.7519], ["O", 0.1101, 0.2235, 0.4501], ["Si", 0.0404, 0.7984, 0.9046], ["Al", 0.476, 0.4667, 0.9341], ["O", 0.2207, 0.665, 0.5448], ["O", 0.4396, 0.5942, 0.5748], ["Al", 0.1575, 0.4642, 0.6591]]}, "definitions": "The barrier for holes is the channel's valence edge less the insulator's, and that for electrons is the insulator's conduction edge less the channel's. By our own rule, the glass's valence edge passes over one filled level for every 20 anions, which in oxides usually puts it 0.2 to 0.7 eV under the highest, and with nitrogen can put it further. Its conduction edge passes over up to as many empty levels that are spread over fewer than ten atoms.", "run_times": ["r²SCAN and HSE06 on the channel's crystal in our DFT code (8 atoms): 26 s on 16 vCPUs (Intel Xeon).", "melt, quench and vibrations of the glass with PET-MAD, 6 runs (121 atoms): 1,973 to 2,787 s each on 4 vCPUs (AMD EPYC).", "r²SCAN relaxation of the glass in our DFT code, 6 runs (121 atoms): 88 to 274 s each on 16 vCPUs (AMD EPYC).", "levels of the glass in our DFT code, once with HSE06 and twice with dielectric-dependent PBE0, 6 runs (121 atoms): 221 to 248 s each on 16 vCPUs (AMD EPYC).", "melt and quench of the insulator on the channel with PET-MAD, 10 runs (236 atoms): 491 to 3,204 s each on 16 vCPUs (AMD EPYC, Intel Xeon).", "r²SCAN relaxation of the stack in our DFT code, 10 runs (236 atoms): 77 to 493 s each on 16 vCPUs (AMD EPYC, Intel Xeon)."]}